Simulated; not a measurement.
{"material": "amorphous Al₂Sr₂O₅ on GaN", "family": "amorphous insulators on GaN and silicon carbide", "design": {"channel": "GaN", "host": "Al", "guest": "Sr", "share": 0.5, "nitrogen": 0}, "what": "band alignment of amorphous Al₂Sr₂O₅ on GaN(0001)", "method": "The line-up is the mean of 10 stacks in r²SCAN, and the insulator's edges are the median of 6 vibrating cells in dielectric-dependent PBE0. All were quenched with the learned potential PET-MAD. The channel's edges are HSE06's, with spin–orbit coupling. The code is our DFT code, but for the channel's lattice and spin–orbit shift and the permittivity, which are VASP's. The interfaces are abrupt, with no interlayer. A stack has a gap if r²SCAN gives it over 0.3 eV at its one k-point. The others are averaged in, and the barriers are unsound if they are the majority. VASP is version 6.6.1, in our patched build r9 for the channel, and our patched build r10 for the permittivity. Stacks and cells of the glass are tested by their structures, with limits of our own, and those that fail are left out of the means. A stack fails if no chain of bonds leads through its insulator, if it holds a molecule of N₂, or if it partly crystallised. A cell of the glass fails for either of the last two reasons, and also counts as partly crystallised if neighbouring cations' bond-order vectors q₆ overlap by over 0.5 on average. One with a bond between two anions is also run in r²SCAN on 2×2×2 k-points, and fails unless it has a gap of at least 0.5 eV there. Any that fail several tests are counted under only one. The method's own check against measurements was made without these tests. PET-MAD gives forces in two ways, as the gradient of its energy and by a quicker direct prediction, which needn't agree with it. The glass alone was quenched with the gradient. The stacks, and the glasses in the method's own check against measurements, were quenched with the direct forces. On average, the middles of the stacks' films are 91% as dense as the glass. The optical permittivity is from r²SCAN in VASP.", "check_against_measurements": {"summary": "Barriers for holes were compared with 18 photoemission values from three groups, mostly of simple oxides on GaN. A change of insulator within one group's values was 0.63 eV off, against 1.03 eV for predicting no change, but among the metal oxides alone it was hardly better than predicting no change. Barriers for electrons failed the same check (1.6 eV off, no better than no change), and oxynitrides, the interface's own dipole and the other properties are unchecked.", "properties": {"barrier for holes": {"bar": "missed, with an error in a change of 0.63 eV, where 0.5 was allowed and predicting no change gives 1.03", "least_change_taken_as_resolved": "0.65 eV"}}, "failed": {"barrier for electrons": "an error in a change of 1.63 eV, against a bar of 0.50 and 1.60 for predicting no change"}}, "known_limit": "Against 12 measured cases on GaN and SiC, ten of this method's conduction edges were within about 0.8 eV, as often high as low. MgO's was about 3 eV too low, and that of an oxide of Al and Ti 1.5 eV too high. So a change in the barrier for electrons between insulators was no better than predicting none.", "caveats": ["By our own rule, a cell is partly crystallised if its cations' strongest Bragg peak is over half a perfect crystal's. Glassy ones have 0.15 to 0.4 of it, and some lie between.", "The hybrid's gaps of these glasses can miss those of real films by about 2 eV either way. Silica's is 9.9 eV against a measured 8.9 (Afanas'ev and Stesmans, 2000), and MgO's barriers on GaN are 2.3 eV for holes and 0.1 for electrons, against a measured 1.2 and 2.8 (Supardan and colleagues, 2019)."], "against_photoemission": "This very pair wasn't compared. In the check's Al₂O₃ on GaN, the insulator's conduction edge over the channel's valence edge is 0.13 eV above the median of 3 series of measurements (whose values span 0.8 eV), and the barrier for holes is within 0.1 eV of the median of 2 series of measurements (whose values span 0.8 eV). In the check's Al₀.₆₄Ti₀.₃₆O₁.₆₈ on GaN, the insulator's conduction edge over the channel's valence edge is 1.55 eV above one group's measured value, and the barrier for holes is 0.66 eV above one group's measured value. This design may miss by another amount.", "percent_of_stacks_with_a_gap": 100.0, "channel_gap_ev": 3.154, "values": {"electron_barrier_ev": 1.976, "hole_barrier_ev": 0.996, "insulator_gap_ev": 6.126, "density_g_cm3": 3.651, "optical_permittivity": 2.819}, "standard_errors_of_sampling": {"electron_barrier_ev": 0.157, "hole_barrier_ev": 0.145, "insulator_gap_ev": 0.089, "density_g_cm3": 0.038, "optical_permittivity": 0.02}, "tests_of_the_structures": {"stacks": {"calculated": 10, "passed": 10}, "cells_of_the_glass": {"calculated": 6, "passed": 6}}, "definitions": "The barrier for holes is the channel's valence edge less the insulator's, and that for electrons is the insulator's conduction edge less the channel's. By our own rule, the glass's valence edge passes over one filled level for every 20 anions, which in oxides usually puts it 0.2 to 0.7 eV under the highest, and with nitrogen can put it further. Its conduction edge passes over up to as many empty levels that are spread over fewer than ten atoms.", "run_times": ["r²SCAN and HSE06 on the channel's crystal in our DFT code (4 atoms): 11 s on 16 vCPUs (Intel Xeon).", "melt and quench of the insulator on the channel with PET-MAD, 10 runs (294 atoms): 889 to 1,935 s each on 16 vCPUs (AMD EPYC, Intel Xeon).", "r²SCAN relaxation of the stack in our DFT code, 10 runs (384 atoms): 499 to 1,219 s each on 16 vCPUs (AMD EPYC, Intel Xeon).", "melt, quench and vibrations of the glass with PET-MAD, on its energy's gradient, 6 runs (108 atoms): 2,146 to 4,028 s each on 4 vCPUs (AMD EPYC, Intel Xeon).", "r²SCAN relaxation of the glass in our DFT code, 6 runs (108 atoms): 80 to 471 s each on 16 vCPUs (AMD EPYC, Intel Xeon).", "levels of the glass in our DFT code, once with HSE06 and twice with dielectric-dependent PBE0, 6 runs (108 atoms): 180 to 767 s each on 16 vCPUs (AMD EPYC, Intel Xeon)."]}